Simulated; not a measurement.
{"formula": "Sb2S3", "space_group": "Pnma", "property": "a dopant's or impurity's charge states, levels and formation energy", "of": {"defect": "Nb on Sb's site", "site": ["Sb", "4c", 0.3524, 0.25, 0.9652]}, "series": ["Guests on Sb's site in Sb2S3 (Pnma)", "Nb on Sb's site in different crystals"], "results": {"r²SCAN+rVV10": {"method": {"name": "r²SCAN+rVV10 supercell at one k-point, searched from several starting structures in PBEsol, corrected for its size, and set against HSE06's band edges, with the energies of the states that are stable or nearly so from a larger supercell of 120 atoms at four k-points", "program": "VASP 6.6.1 for the supercells and the alignment of the band edges, and our DFT code for the host's permittivities, gap in HSE06 and competing phases, with our own scripts for the search, the relaxations and the size correction", "known_error": "As it's run here, against 33 measured levels of 4d and 5d metals on a site (21 in Si or Ge), this method was 0.18 eV off on average, or 14% of the gap (35% at worst), and mostly too high, where guessing mid-gap is 26% off. Any that it didn't find in the gap (5) count as at its edge. That passed our mark. The tests of the method as it's run here weren't blind: the calculation, and our rules for which values count, were refined after results on those cases had been seen, though nothing was fitted to them. Formation energies were checked only for 8 interstitial 3d metals in Si, and were 0.43 eV (16%) from measured ones on average, and mostly too low.", "formation_energies": "They are VASP's, all lowered by 0.01 eV, which is our DFT code's difference from it on single points at a charge of +2, each with its own elements. That is because VASP's PAW files here are lighter."}, "values": {"host_band_gap_in_HSE06_eV": 1.83, "stable_charges": [2, 1, 0, -2, -4], "further_charges_may_be_stable": true, "transition_levels": [{"charges": "+2/+1", "above_valence_band_eV": 1.09, "below_conduction_band_eV": 0.73}, {"charges": "+1/0", "above_valence_band_eV": 1.33, "below_conduction_band_eV": 0.49}, {"charges": "0/-2", "above_valence_band_eV": 1.44, "below_conduction_band_eV": 0.39}, {"charges": "-2/-4", "above_valence_band_eV": 1.57, "below_conduction_band_eV": 0.26}], "formation_energy_with_fermi_level_at_valence_band_top_eV": {"+2": -0.75, "+1": 0.35, "0": 1.68, "-1": 3.12, "-2": 4.55, "-3": 6.2, "-4": 7.69}, "formation_energy_with_fermi_level_in_mid_gap_eV": 1.08, "growth_for_these_energies": {"favours_the_defect": "most", "chemical_potentials_from_elements_at_0_K_eV": {"Nb": -2.69, "Sb": 0.0}, "in_equilibrium_with": ["elemental Sb", "solid Nb₄SbS₈ (structure by analogy)"]}, "unpaired_electrons": {"+2": 0, "+1": 1, "0": 2, "-2": 2, "-4": 2}}, "bader_charges": {"method": "Bader's partition of r²SCAN+rVV10's density in our DFT code, on VASP's structures and spins, in units of e. They are usually much smaller than formal charges.", "by_the_cell's_charge": {"+2": {"guest": 2.02, "atom_that_it_replaces": 1.29, "nearest_neighbours": [{"element": "S", "count": 6, "mean_charge": -0.86, "in_the_perfect_crystal": -0.86}]}, "+1": {"guest": 1.88, "atom_that_it_replaces": 1.29, "nearest_neighbours": [{"element": "S", "count": 6, "mean_charge": -0.89, "in_the_perfect_crystal": -0.86}]}, "0": {"guest": 1.69, "atom_that_it_replaces": 1.29, "nearest_neighbours": [{"element": "S", "count": 6, "mean_charge": -0.91, "in_the_perfect_crystal": -0.86}]}, "−2": {"guest": 1.66, "atom_that_it_replaces": 1.29, "nearest_neighbours": [{"element": "S", "count": 6, "mean_charge": -0.93, "in_the_perfect_crystal": -0.86}]}, "−4": {"guest": 1.65, "atom_that_it_replaces": 1.29, "nearest_neighbours": [{"element": "S", "count": 6, "mean_charge": -0.95, "in_the_perfect_crystal": -0.86}]}}}, "second_code": {"method": "Our DFT code repeated the stable states in r²SCAN+rVV10 as single points on VASP's structures and spins, with its own PAW files and its own energies of the elements. It then searched each for a lower electronic state, with the spin free and the atoms held. The structures, the band edges, any change in a larger supercell and any hydrogen-like estimate are taken from the first calculation, so those aren't checked.", "levels_above_valence_band": {"(+2/+1)": {"VASP_eV": 1.09, "dft_eV": 1.09, "difference_as_percent_of_the_gap": 0.1}, "(+1/0)": {"VASP_eV": 1.33, "dft_eV": 1.34, "difference_as_percent_of_the_gap": 0.4}, "(0/−2)": {"VASP_eV": 1.44, "dft_eV": 1.45, "difference_as_percent_of_the_gap": 0.7}, "(−2/−4)": {"VASP_eV": 1.57, "dft_eV": 1.58, "difference_as_percent_of_the_gap": 0.7}}, "formation_energy_from_the_elements_in_mid_gap": {"VASP_eV": -1.6, "dft_eV": -1.61, "difference_as_percent": -0.9}, "search_by_charge": {"+2": "It found no state more than 0.05 eV lower.", "+1": "It found no state more than 0.05 eV lower.", "0": "It found no state more than 0.05 eV lower.", "−2": "It found no state more than 0.05 eV lower.", "−4": "It found no state more than 0.05 eV lower."}}, "g0w0": {"method": "Our DFT code ran G₀W₀ from r²SCAN, without spin–orbit coupling, on the host's own cell, with a k-mesh of 4×2×2, and on the defect's closed shells, with the supercell's 60 sites and one k-point. A closed shell's quasiparticle gives the level with the atoms held, and our own code corrects that for the cell's size, taking its charge as a point. VASP's energy of the relaxation that follows is added where an electron leaves, and subtracted where one arrives. A level that takes several electrons at once is the mean of its steps. These levels weren't converged in the cell's size or checked against measurements, and a d or f level can depend strongly on the functional from which G₀W₀ starts.", "host's_gap_eV": 1.91, "levels": {"(+2/+1)": {"r²SCAN+rVV10's_level_as_percent_of_HSE06's_gap": 60, "G₀W₀'s_level_above_its_valence_band_eV": 1.2, "as_percent_of_its_gap": 63, "steps": [{"from_charge": 2, "to_charge": 1, "G₀W₀'s_level_with_the_atoms_held_eV": 1.55, "r²SCAN+rVV10's_relaxation_energy_eV": 0.26, "change_in_a_larger_supercell_eV": -0.1}]}}}}, "HSE06": {"method": {"name": "HSE06 supercell at one k-point, with the atoms relaxed from where r²SCAN+rVV10 left them after a search in PBEsol, and corrected for its size, with r²SCAN+rVV10's changes of energy in a larger supercell of 120 atoms at four k-points", "program": "Our DFT code, after the semilocal runs in VASP 6.6.1, with our own scripts for the search, the relaxations and the size correction", "known_error": "As it's run here, against 33 measured levels of 4d and 5d metals on a site (21 in Si or Ge), this method was 0.12 eV off on average, or 10% of the gap (32% at worst), and mostly too high, where guessing mid-gap is 26% off. Any that it didn't find in the gap (6) count as at its edge. That passed our mark. The tests of the method as it's run here weren't blind: the calculation, and our rules for which values count, were refined after results on those cases had been seen, though nothing was fitted to them."}, "values": {"host_band_gap_eV": 1.84, "stable_charges": [2, 1, 0, -2, -4], "further_charges_may_be_stable": true, "transition_levels": [{"charges": "+2/+1", "above_valence_band_eV": 0.99, "below_conduction_band_eV": 0.85}, {"charges": "+1/0", "above_valence_band_eV": 1.27, "below_conduction_band_eV": 0.57}, {"charges": "0/-2", "above_valence_band_eV": 1.49, "below_conduction_band_eV": 0.34}, {"charges": "-2/-4", "above_valence_band_eV": 1.64, "below_conduction_band_eV": 0.2}], "capture_of_a_carrier": {"check_of_the_relaxation_energy": {"method": "r²SCAN+rVV10 in VASP, on its own structures, corrected for each cell's size", "in_the_first_supercell_at_one_k_point_eV": 0.32, "in_120_atoms_with_four_k_points_eV": 0.28}, "charge_before": 1, "captures": "hole", "zero_phonon_line_eV": 0.99, "relaxation_energy_eV": 0.37, "mean_phonon_energy_meV": 29, "huang_rhys_factor": 13.0, "classical_barrier_to_nonradiative_capture_eV": 0.26, "emission_peak_if_radiative_eV": 0.62, "emission_width_at_300_K_eV": 0.34}}}, "DD-RSH-CAM": {"method": {"name": "DD-RSH-CAM supercell at one k-point, with the atoms relaxed from where r²SCAN+rVV10 left them after a search in PBEsol, and corrected for its size, with r²SCAN+rVV10's changes of energy in a larger supercell of 120 atoms at four k-points", "program": "Our DFT code, after the semilocal runs in VASP 6.6.1, with our own scripts for the search, the relaxations and the size correction", "known_error": "As it's run here, against 31 measured levels of 4d and 5d metals on a site (21 in Si or Ge), this method was 0.17 eV off on average, or 13% of the gap (32% at worst), and mostly too high, where guessing mid-gap is 25% off. Any that it didn't find in the gap (6) count as at its edge. That passed our mark. It gave no value for 2 more. The tests of the method as it's run here weren't blind: the calculation, and our rules for which values count, were refined after results on those cases had been seen, though nothing was fitted to them."}, "values": {"host_band_gap_eV": 1.81, "stable_charges": [2, 1, 0, -2, -4], "further_charges_may_be_stable": true, "transition_levels": [{"charges": "+2/+1", "above_valence_band_eV": 0.96, "below_conduction_band_eV": 0.85}, {"charges": "+1/0", "above_valence_band_eV": 1.23, "below_conduction_band_eV": 0.58}, {"charges": "0/-2", "above_valence_band_eV": 1.47, "below_conduction_band_eV": 0.34}, {"charges": "-2/-4", "above_valence_band_eV": 1.63, "below_conduction_band_eV": 0.18}], "capture_of_a_carrier": {"check_of_the_relaxation_energy": {"method": "r²SCAN+rVV10 in VASP, on its own structures, corrected for each cell's size", "in_the_first_supercell_at_one_k_point_eV": 0.32, "in_120_atoms_with_four_k_points_eV": 0.28}, "charge_before": 1, "captures": "hole", "zero_phonon_line_eV": 0.96, "relaxation_energy_eV": 0.36, "mean_phonon_energy_meV": 29, "huang_rhys_factor": 12.4, "classical_barrier_to_nonradiative_capture_eV": 0.25, "emission_peak_if_radiative_eV": 0.6, "emission_width_at_300_K_eV": 0.34}}}}, "formation_energy_from_the_elements_in_mid_gap": {"about": "The guest comes from its element at 0 K, and any atom that it replaces returns to its own, so no compound limits their chemical potentials. The Fermi level is in the middle of HSE06's gap, and each method has its own lowest charge there. The elements have r²SCAN's structures and magnetic orders in each method, but for weak moments and moves worth under 0.05 eV, and any change that r²SCAN found in a larger supercell is added in each. Unless it's noted otherwise, the r²SCAN and rev-vdW-DF2 values are VASP's, shifted by our DFT code's difference from it on single points in r²SCAN. The HSE06 value comes from the same code and supercells as its levels, with no dispersion forces. The rev-vdW-DF2 value comes from single points in VASP on r²SCAN's structures and spins, at each charge within 0.5 eV of the lowest in r²SCAN. HSE06's and rev-vdW-DF2's formation energies haven't been checked against measurements. HSE06's value rests on elemental Nb, and a hybrid is poorly suited to a metal with partly filled d bands.", "r²SCAN+rVV10": {"program": "VASP, shifted towards our DFT code", "charge": 2, "energy_eV": -1.61}, "HSE06": {"program": "our DFT code", "charge": 2, "energy_eV": -1.71, "by_charge_with_fermi_level_at_valence_band_top_eV": {"+2": -3.55, "+1": -2.56, "0": -1.29, "−2": 1.69, "−4": 4.96}}, "rev-vdW-DF2": {"program": "VASP, shifted towards our DFT code", "charge": 2, "energy_eV": -1.21}, "agreement": {"on_the_sign": "they agree", "spread_eV": 0.5, "spread_as_percent_of_the_mean_size": 33}}, "explaining_quantities": {"about": "These are for the first supercell, and the charges that came out stable, except those whose energy is only an estimate. Each functional relaxes from the last one's structure, and stops once it's predicted to gain under 8 meV more (16 in r²SCAN, after its first step), so distances may be a few hundredths of an Å off its own minimum, or still the last one's. One k-point can split bonds that should be equal, by as much as 6% for a soft centre in a narrow gap, and so a splitting of that size doesn't show a real distortion. A guest's move off its site may be false too. Orbitals are Kohn–Sham ones at the supercell's one k-point, which misses the band edges, and count from that functional's own valence-band top with no correction for the cell's charge, so they aren't transition levels. The nearest atoms needn't all be bonded.", "host_band_edges_on_r²SCAN+rVV10's_structure_with_the_mean_potentials_aligned": {"r²SCAN+rVV10": {"valence_band_top_eV": 0.0, "conduction_band_bottom_eV": 1.45}, "HSE06": {"valence_band_top_eV": -0.23, "conduction_band_bottom_eV": 1.6}}, "host_static_permittivity_in_r²SCAN_principal_values": [11.1, 76.5, 126.2], "r²SCAN+rVV10": {"moments_and_shares": "within VASP's atomic spheres", "nearest_atoms_of_the_replaced_atom_Å": {"S": [2.47, 2.68, 2.68, 2.84, 2.84]}, "by_charge": {"+2": {"nearest_atoms_Å": {"S": [2.37, 2.45, 2.5, 2.51, 2.58, 2.62]}, "guest_off_its_site_Å": 0.16, "largest_move_of_a_host_atom_Å": 1.02, "the_cell's_moment_μB": 0, "highest_filled_orbital": {"eV": -0.15, "percent_on_the_guest": 1}, "lowest_empty_orbital": {"eV": 1.17, "percent_on_the_guest": 66}}, "+1": {"nearest_atoms_Å": {"S": [2.45, 2.47, 2.54, 2.56, 2.56, 2.64]}, "guest_off_its_site_Å": 0.16, "largest_move_of_a_host_atom_Å": 0.9, "the_cell's_moment_μB": 1, "moment_on_the_guest_μB": 0.69, "highest_filled_orbital": {"eV": 0.76, "percent_on_the_guest": 65}, "lowest_empty_orbital": {"eV": 1.3, "percent_on_the_guest": 65}}, "0": {"nearest_atoms_Å": {"S": [2.5, 2.54, 2.56, 2.56, 2.62, 2.62]}, "guest_off_its_site_Å": 0.24, "largest_move_of_a_host_atom_Å": 0.76, "the_cell's_moment_μB": 2, "moment_on_the_guest_μB": 1.25, "highest_filled_orbital": {"eV": 1.0, "percent_on_the_guest": 69}, "lowest_empty_orbital": {"eV": 1.55, "percent_on_the_guest": 64}}, "-2": {"nearest_atoms_Å": {"S": [2.41, 2.51, 2.56, 2.59, 2.6, 2.6]}, "guest_off_its_site_Å": 0.2, "largest_move_of_a_host_atom_Å": 1.26, "the_cell's_moment_μB": 2, "moment_on_the_guest_μB": 1.25, "highest_filled_orbital": {"eV": 0.99, "percent_on_the_guest": 69}, "lowest_empty_orbital": {"eV": 1.66, "percent_on_the_guest": 43}}, "-4": {"nearest_atoms_Å": {"S": [2.44, 2.52, 2.55, 2.56, 2.57, 2.6]}, "guest_off_its_site_Å": 0.29, "largest_move_of_a_host_atom_Å": 1.25, "the_cell's_moment_μB": 2, "moment_on_the_guest_μB": 1.24, "highest_filled_orbital": {"eV": 1.12, "percent_on_the_guest": 67}, "lowest_empty_orbital": {"eV": 1.66, "percent_on_the_guest": 59}}}}, "HSE06": {"moments_and_shares": "Hirshfeld's and Voronoi's, in our DFT code", "nearest_atoms_of_the_replaced_atom_Å": {"S": [2.44, 2.67, 2.67, 2.82, 2.83]}, "by_charge": {"+2": {"nearest_atoms_Å": {"S": [2.32, 2.42, 2.48, 2.48, 2.56, 2.6]}, "guest_off_its_site_Å": 0.18, "largest_move_of_a_host_atom_Å": 1.09, "the_cell's_moment_μB": 0, "highest_filled_orbital": {"eV": -0.2, "percent_on_the_guest": 0}, "lowest_empty_orbital": {"eV": 1.64, "percent_on_the_guest": 46}}, "+1": {"nearest_atoms_Å": {"S": [2.43, 2.46, 2.53, 2.55, 2.56, 2.62]}, "guest_off_its_site_Å": 0.15, "largest_move_of_a_host_atom_Å": 0.95, "the_cell's_moment_μB": 1, "moment_on_the_guest_μB": 0.79, "highest_filled_orbital": {"eV": 0.55, "percent_on_the_guest": 44}, "lowest_empty_orbital": {"eV": 1.79, "percent_on_the_guest": 45}}, "0": {"nearest_atoms_Å": {"S": [2.5, 2.53, 2.56, 2.56, 2.64, 2.64]}, "guest_off_its_site_Å": 0.22, "largest_move_of_a_host_atom_Å": 0.78, "the_cell's_moment_μB": 2, "moment_on_the_guest_μB": 1.49, "highest_filled_orbital": {"eV": 0.82, "percent_on_the_guest": 51}, "lowest_empty_orbital": {"eV": 2.11, "percent_on_the_guest": 30}}, "-2": {"nearest_atoms_Å": {"S": [2.4, 2.5, 2.56, 2.57, 2.59, 2.61]}, "guest_off_its_site_Å": 0.2, "largest_move_of_a_host_atom_Å": 1.28, "the_cell's_moment_μB": 2, "moment_on_the_guest_μB": 1.46, "highest_filled_orbital": {"eV": 0.79, "percent_on_the_guest": 49}, "lowest_empty_orbital": {"eV": 2.11, "percent_on_the_guest": 1}}, "-4": {"nearest_atoms_Å": {"S": [2.43, 2.49, 2.54, 2.55, 2.57, 2.6]}, "guest_off_its_site_Å": 0.29, "largest_move_of_a_host_atom_Å": 1.3, "the_cell's_moment_μB": 2, "moment_on_the_guest_μB": 1.44, "highest_filled_orbital": {"eV": 0.95, "percent_on_the_guest": 48}, "lowest_empty_orbital": {"eV": 2.18, "percent_on_the_guest": 1}}}}, "DD-RSH-CAM": {"moments_and_shares": "Hirshfeld's and Voronoi's, in our DFT code", "nearest_atoms_of_the_replaced_atom_Å": {"S": [2.44, 2.67, 2.67, 2.82, 2.83]}, "by_charge": {"+2": {"nearest_atoms_Å": {"S": [2.32, 2.42, 2.48, 2.48, 2.56, 2.59]}, "guest_off_its_site_Å": 0.18, "largest_move_of_a_host_atom_Å": 1.09, "the_cell's_moment_μB": 0, "highest_filled_orbital": {"eV": -0.21, "percent_on_the_guest": 0}, "lowest_empty_orbital": {"eV": 1.67, "percent_on_the_guest": 44}}, "+1": {"nearest_atoms_Å": {"S": [2.43, 2.45, 2.52, 2.55, 2.56, 2.62]}, "guest_off_its_site_Å": 0.15, "largest_move_of_a_host_atom_Å": 0.94, "the_cell's_moment_μB": 1, "moment_on_the_guest_μB": 0.8, "highest_filled_orbital": {"eV": 0.46, "percent_on_the_guest": 41}, "lowest_empty_orbital": {"eV": 1.8, "percent_on_the_guest": 43}}, "0": {"nearest_atoms_Å": {"S": [2.49, 2.53, 2.56, 2.56, 2.64, 2.64]}, "guest_off_its_site_Å": 0.22, "largest_move_of_a_host_atom_Å": 0.78, "the_cell's_moment_μB": 2, "moment_on_the_guest_μB": 1.5, "highest_filled_orbital": {"eV": 0.71, "percent_on_the_guest": 49}, "lowest_empty_orbital": {"eV": 2.1, "percent_on_the_guest": 24}}, "-2": {"nearest_atoms_Å": {"S": [2.39, 2.5, 2.55, 2.58, 2.59, 2.61]}, "guest_off_its_site_Å": 0.2, "largest_move_of_a_host_atom_Å": 1.3, "the_cell's_moment_μB": 2, "moment_on_the_guest_μB": 1.46, "highest_filled_orbital": {"eV": 0.71, "percent_on_the_guest": 46}, "lowest_empty_orbital": {"eV": 2.08, "percent_on_the_guest": 1}}, "-4": {"nearest_atoms_Å": {"S": [2.42, 2.48, 2.54, 2.55, 2.56, 2.59]}, "guest_off_its_site_Å": 0.3, "largest_move_of_a_host_atom_Å": 1.3, "the_cell's_moment_μB": 2, "moment_on_the_guest_μB": 1.44, "highest_filled_orbital": {"eV": 0.87, "percent_on_the_guest": 46}, "lowest_empty_orbital": {"eV": 2.15, "percent_on_the_guest": 1}}}}}, "structure": {"host": {"relaxed_in": "r²SCAN+rVV10", "relaxed_by": "our DFT code", "cell": {"a": 11.467, "b": 3.841, "c": 11.223}, "sites": [["Sb", "4c", 0.029, 0.25, 0.1735], ["Sb", "4c", 0.3524, 0.25, 0.9652], ["S", "4c", 0.0497, 0.25, 0.6223], ["S", "4c", 0.2047, 0.25, 0.3092], ["S", "4c", 0.3759, 0.25, 0.561]], "starting_structure": "a calculated one from the Materials Project"}, "defect_in_r²SCAN+rVV10": {"supercell_vectors_Å": [[0.0, 0.0, -11.223], [0.0, -11.467, 0.0], [-11.522, 0.0, 0.0]], "the_16_nearest_atoms_from_the_guest_by_charge_Å": {"+2": [["S", 0.07, 2.13, -1.03], ["S", -1.75, -0.75, -1.54], ["S", 1.11, -2.11, 0.73], ["S", -1.72, 0.78, 1.64], ["S", 1.83, -0.64, -1.7], ["S", 1.77, 0.98, 1.65], ["S", -2.2, -2.71, 1.15], ["Sb", 3.75, -0.12, 0.05], ["Sb", -1.85, 3.18, 0.87], ["Sb", -1.89, 1.24, -3.2], ["Sb", -3.93, -0.14, 0.07], ["Sb", 1.96, 3.33, 0.84], ["Sb", 1.92, 1.35, -3.24], ["Sb", -0.16, -3.55, 2.31], ["S", -0.15, -1.72, 4.01], ["S", 0.01, 0.19, -4.49]], "+1": [["S", 0.01, 2.24, -0.99], ["S", -1.8, -0.7, -1.54], ["S", 1.82, -0.6, -1.68], ["S", 1.15, -2.14, 0.79], ["S", -1.74, 0.91, 1.64], ["S", 1.76, 1.03, 1.67], ["S", -2.22, -2.65, 1.17], ["Sb", 3.76, -0.06, 0.07], ["Sb", -1.87, 3.29, 0.78], ["Sb", -3.88, -0.05, 0.12], ["Sb", -1.92, 1.31, -3.16], ["Sb", 1.9, 3.36, 0.81], ["Sb", 1.88, 1.42, -3.18], ["Sb", -0.18, -3.52, 2.34], ["S", -0.2, -1.67, 4.03], ["S", -0.02, 0.27, -4.46]], "0": [["S", 0.1, 2.27, -1.05], ["S", -1.74, -0.62, -1.74], ["S", 1.88, -0.68, -1.59], ["S", -1.66, 1.07, 1.63], ["S", -1.11, -2.23, 0.79], ["S", 1.87, 0.95, 1.57], ["Sb", -3.69, -0.05, -0.03], ["S", 2.34, -2.65, 1.1], ["Sb", -1.76, 3.38, 0.67], ["Sb", 3.88, -0.06, 0.05], ["Sb", 1.96, 3.31, 0.63], ["Sb", -1.79, 1.41, -3.25], ["Sb", 2.01, 1.31, -3.19], ["Sb", 0.33, -3.58, 2.27], ["S", 0.37, -1.69, 3.94], ["S", -3.73, 2.22, -1.0]], "-2": [["S", 0.83, -2.19, 0.54], ["S", -0.07, 2.3, -1.01], ["S", -1.9, -0.69, -1.57], ["S", 1.82, -0.62, -1.73], ["S", 1.72, 1.0, 1.67], ["S", -1.82, 0.9, 1.62], ["Sb", 3.72, -0.13, 0.0], ["Sb", -3.8, -0.17, 0.12], ["Sb", 1.84, 3.31, 0.75], ["Sb", -1.92, 3.27, 0.69], ["S", -2.51, -2.71, 1.14], ["Sb", 1.84, 1.36, -3.24], ["Sb", -2.0, 1.3, -3.18], ["Sb", 0.27, -3.75, 2.35], ["S", -0.09, 0.22, -4.45], ["S", -0.07, -1.86, 4.05]], "-4": [["S", 0.89, -2.2, 0.59], ["S", -0.08, 2.28, -1.06], ["S", 1.72, 0.99, 1.6], ["S", -1.84, -0.73, -1.61], ["S", 1.84, -0.62, -1.68], ["S", -1.84, 0.87, 1.62], ["Sb", -3.74, -0.15, 0.07], ["Sb", 1.85, 1.47, -2.96], ["Sb", 3.83, -0.12, 0.09], ["S", -2.42, -2.71, 1.23], ["Sb", -1.87, 3.31, 0.98], ["Sb", 1.83, 3.39, 0.95], ["Sb", -2.04, 1.42, -3.14], ["S", 0.0, 0.21, -4.37], ["Sb", 0.31, -3.84, 2.3], ["S", 3.84, 2.14, -0.97]]}}}, "notes": {"on all the methods": ["Charges from +2 to −4 were calculated, in a supercell of 60 atoms whose images lie 11.2 Å apart. There, at one mean-value k-point, away from Γ, VASP relaxed 168 defect structures with PBEsol, and then, with r²SCAN+rVV10, the best at each charge that the defect held. A relaxation stops, often at its first step in the second functional, once it is predicted to gain under 4 meV more in the first or 8 meV in the second (16 after its first step), and that gain is counted. One that runs out of steps may have up to 50 meV left. The size correction (after Kumagai and Oba) uses a static permittivity of 11 to 126 by axis. Of the structures in PBEsol, 84 began from random distortions on the reported site, at charges of +2, +1, 0, −1, −2, −3 and −4, and seven of these came to no usable end. Where PBEsol left other forms near the best there, the lowest few were relaxed in r²SCAN+rVV10 too. Last, four in PBEsol began from the best structure of a nearby charge. That stage, with its finds carried to nearby charges, lowered the first supercell's own state by 0.06 eV at 0. Since the first supercell's size can decide between close structures, seven more of them, at charges of 0, −1, −3 and −4, were relaxed in r²SCAN+rVV10 in a larger one too. No clearly lower state came of that. Each of two sites of Sb had its own search through the charges. The numbers here are for the site Sb2, on which the defect costs least in r²SCAN+rVV10, to within 0.05 eV, at a charge of −2.", "The levels on the other site are only for information, and are from r²SCAN+rVV10's energies in the first supercell, counted from HSE06's valence-band top. On Sb1 it costs 0.26 eV more in mid-gap, and has (+2/0) at 1.17 eV; (0/−2) at 1.34 eV; (−2/−3) at 1.47 eV; (−3/−4) at 1.59 eV.", "Only the nearest neighbours are listed, so longer bonds may be left out.", "An element's sites are numbered in the order in which the structure lists them.", "Every value leaves out spin–orbit coupling, which in r²SCAN+rVV10 narrows the host's gap by 0.06 eV (4%).", "The host was relaxed with its symmetry kept. On a coarser k-mesh that both codes took, VASP's gap with the supercell's PAW files differs from our DFT code's in HSE06 by −0.042 eV (−2.3%), and in DD-RSH-CAM by −0.082 eV (−4.5%). The conduction-band bottom is set by our DFT code's gap, so depths below it from VASP's cells would change by as much against VASP's own.", "DD-RSH-CAM's share of exact exchange comes from the electronic permittivity in r²SCAN, and wasn't made self-consistent. Fitted to the screening in the random-phase approximation on r²SCAN's bands, its inverse range is 1.24 Å⁻¹.", "The search can still miss a lower structure. In 91 settled defects of a random sample, twelve further random starting structures at each charge that they held lowered the least energy at some Fermi level by over 0.1 eV in 11, in r²SCAN's first supercell. The median of those falls was 0.4 eV (17% of the gap), and the largest 1.9 eV. Counting unstable charges too, 27 of 424 states fell by over 0.1 eV. This record's values include no such further random structures.", "At a charge of 0, the stage with random starts replaced the search's earlier state, for a gain of under 0.5 eV. That earlier state may not have gone on to any larger supercell or hybrid, where it could be the lower. ", "To scale any error here, 0.1 eV is 5.5% of this crystal's gap in HSE06. The tests and other runs of ours that the methods' notes cite mostly used earlier builds of the programs."], "on r²SCAN+rVV10": ["Aligned by the mean electrostatic potential, HSE06's valence-band top lies 0.23 eV below r²SCAN+rVV10's, and its conduction-band bottom 0.15 eV above r²SCAN+rVV10's, whose gap is 1.45 eV with the supercell's settings. Unless it is said below, a deep level stays put while those edges move, so its depth changes by that edge's shift.", "With r²SCAN+rVV10, VASP also relaxed the states that are stable or nearly so in a larger supercell, of 120 atoms whose images lie 16.0 Å apart, and corrected them likewise. That changed their energies by +0.08 eV at +2, −0.02 eV at +1, −0.01 eV at +1 with the electron trapped, −0.10 eV at 0, +0.09 eV at −1, +0.21 eV at −2, +0.45 eV at −3 and +0.51 eV at −4. In that cell they and the perfect crystal were last relaxed with four k-points in place of one, which by itself changed their energies by up to 0.02 eV, except that a state with a trapped or a widely spread carrier kept one, and takes that change from a state without it. The results include those changes, while the structures and the relaxation that follows a capture are the first cell's. Any other charge takes the change of the nearest one that was repeated without a trapped carrier. Counting from the valence-band top, the first cell alone gave (+2/+1) at 1.19 eV; (+1/−2) at 1.33 eV; (−2/−3) at 1.41 eV; (−3/−4) at 1.43 eV. A still larger cell might move (0/−2) and (−2/−4) by up to as much again, either way.", "The level (0/−2) takes more than one electron at once, but there the charge −1 lies 0.01 eV higher, so near that a negative U isn't shown. The level (−2/−4) takes more than one electron at once, but there the charge −3 lies 0.08 eV higher, so near that a negative U isn't shown.", "At a charge of +2, it has 6 S at 2.37 to 2.62 Å, where Sb had 5 S at 2.47 to 2.84 Å, and one S atom has moved 1.0 Å towards the defect's site. At a charge of +1, with one unpaired electron and 78% of the atoms' spin on one Nb, it has 6 S at 2.45 to 2.64 Å, where Sb had 5 S at 2.47 to 2.84 Å, and one S atom has moved 0.9 Å towards the defect's site. At a charge of 0, with two unpaired electrons and 78% of the atoms' spin on one Nb, it has 6 S at 2.50 to 2.62 Å, where Sb had 5 S at 2.47 to 2.84 Å, and one S atom has moved 0.8 Å towards the defect's site. At a charge of −2, with two unpaired electrons and 79% of the atoms' spin on one Nb, it has 6 S at 2.41 to 2.60 Å, where Sb had 5 S at 2.47 to 2.84 Å, and one S atom has moved 1.3 Å towards the defect's site. At a charge of −4, with two unpaired electrons and 79% of the atoms' spin on one Nb, it has 6 S at 2.44 to 2.60 Å, where Sb had 5 S at 2.47 to 2.84 Å, and lies 0.3 Å off the site, and one S atom has moved 1.2 Å towards the defect's site.", "The atoms then move, by 2.9 amu^½ Å in mass-weighted distance, and give 0.32 eV to phonons, so the emission peaks at 0.78 eV. Of that relaxation, 0.16 eV is the correction for the cell's size, mostly for the ions' polarisation beyond it. The motion and its forces are only those within the cell. By the forces that set off that motion, the phonons' mean energy is 27 meV, and so the Huang–Rhys factor is 12. That makes the band 0.22 eV wide at half its height in the cold, and 0.31 eV at 300 K. The two states' parabolas cross 0.48 eV up, which is the classical barrier to capture without light. Any error in HSE06's gap passes into these energies. Stiff modes rule the phonons' mean energy, so the Huang–Rhys factor is a lower bound. This isn't the light of a transition within Nb's own d or f shells, which wasn't calculated. In our tests of an earlier version of this method in GaN, emission peaks were 0.15 to 0.9 eV too low, or 4 to 26% of its gap.", "Where Nb has a partly filled d or f shell, its levels are less sure, since r²SCAN misplaces such a shell. That near the conduction-band bottom, and at so high a charge, (−2/−4) may not lie in the gap at all, given the error of the correction for the cell's size. The search stops at a charge of −4, though the defect may have room for more electrons. So a level may be missing, and the formation energy too high where the Fermi level is high.", "With the Fermi level less than 0.37 eV above the valence-band top its energy is below zero, so it would form until it had pushed the Fermi level back.", "By this method, the last two electrons at a charge of −4 leave the spin as it was, and this Nb's bonds about as long. So they may be a pair that the perfect crystal would trap too, which wasn't calculated, and that charge may not be the defect's own.", "The chemical potentials rest on energies at 0 K in r²SCAN+rVV10, by our DFT code, of the elements, the host and any competing phases, each relaxed within its symmetry and searched for lower magnetic states in small cells. Those phases were picked from lists of known and predicted crystals by earlier calculations and learned potentials' estimates, so one may have been missed. Unmeasured cells that seem to be only the host with a little of the guest weren't counted.", "The potentials depend on a compound of which our lists have no measured structure. If it isn't really so stable, the defect would usually cost less."], "on HSE06": ["Our DFT code then relaxed the perfect cell and nine of the defect's structures in HSE06, on the same lattice but without dispersion forces. The perfect cell's atoms moved by up to 0.03 Å, which gained 0.14 eV, and the defect's structures were given the same moves beforehand. The valence-band top and the gap of 1.84 eV are HSE06's by our DFT code for the crystal's own cell, whose atoms were relaxed likewise, but on a k-mesh and with its symmetry kept. That widened the gap by 0.01 eV.", "At each structure's end our DFT code searched for a lower electronic state, with the net spin free. The atoms were held in that search, so it can miss a state that is lower only once they have moved. For the states that count it found none more than 0.03 eV lower.", "With r²SCAN+rVV10, VASP also relaxed the states that are stable or nearly so in a larger supercell, of 120 atoms whose images lie 16.0 Å apart, and corrected them likewise. That changed their energies by +0.08 eV at +2, −0.02 eV at +1, −0.10 eV at 0, +0.09 eV at −1, +0.21 eV at −2, +0.45 eV at −3 and +0.51 eV at −4. In that cell they and the perfect crystal were last relaxed with four k-points in place of one, which by itself changed their energies by up to 0.02 eV, except that a state with a trapped or a widely spread carrier kept one, and takes that change from a state without it. HSE06 wasn't run in that cell, and its energies at those charges are given the same changes. A still larger cell might move a level by up to as much again, either way. Any other charge takes the change of the nearest one that was repeated without a trapped carrier. Where its own electron is spread and not trapped, that state takes the change of the one without it.", "As the Fermi level rises through the gap, the defect's charge goes from +2 to +1, then 0, then −2, then −4. (+2/+1) lies 0.99 eV above the valence-band top and 0.85 eV below the conduction-band bottom. (+1/0) lies 1.27 eV above the valence-band top and 0.57 eV below the conduction-band bottom. (0/−2) lies 1.49 eV above the valence-band top and 0.34 eV below the conduction-band bottom. It takes more than one electron at once (negative U), and there the charge −1 lies 0.15 eV higher. (−2/−4) lies 1.64 eV above the valence-band top and 0.20 eV below the conduction-band bottom. It takes more than one electron at once (negative U), and there the charge −3 lies 0.21 eV higher.", "At a charge of +2, it has 6 S at 2.32 to 2.60 Å, where Sb had 5 S at 2.43 to 2.83 Å, and one S atom has moved 1.1 Å towards the defect's site. At a charge of +1, with one unpaired electron and 77% of the atoms' spin on one Nb, it has 6 S at 2.43 to 2.62 Å, where Sb had 5 S at 2.43 to 2.83 Å, and one S atom has moved 0.9 Å towards the defect's site. At a charge of 0, with two unpaired electrons and 74% of the atoms' spin on one Nb, it has 6 S at 2.50 to 2.64 Å, where Sb had 5 S at 2.43 to 2.83 Å, and one S atom has moved 0.8 Å towards the defect's site. At a charge of −2, with two unpaired electrons and 73% of the atoms' spin on one Nb, it has 6 S at 2.40 to 2.61 Å, where Sb had 5 S at 2.43 to 2.83 Å, and one S atom has moved 1.3 Å towards the defect's site. At a charge of −4, with two unpaired electrons and 72% of the atoms' spin on one Nb, it has 6 S at 2.43 to 2.60 Å, where Sb had 5 S at 2.43 to 2.83 Å, and lies 0.3 Å off the site, and one S atom has moved 1.3 Å towards the defect's site.", "The defect's own relaxation in HSE06 gained 0.05 eV at +2, 0.03 eV at +1, 0.05 eV at 0, 0.04 eV at −1, 0.06 eV at −2, 0.10 eV at −3 and 0.10 eV at −4.", "At a charge of +1 the defect can capture a hole from the valence-band top, which frees 0.99 eV. The atoms then move, by 3.2 amu^½ Å in mass-weighted distance, and give 0.37 eV to phonons, so the emission peaks at 0.62 eV. Of that relaxation, 0.16 eV is the correction for the cell's size, mostly for the ions' polarisation beyond it. The motion and its forces are only those within the cell. By the forces that set off that motion, the phonons' mean energy is 29 meV, and so the Huang–Rhys factor is 13. That makes the band 0.24 eV wide at half its height in the cold, and 0.34 eV at 300 K. The two states' parabolas cross 0.26 eV up, which is the classical barrier to capture without light. Any error in HSE06's gap passes into these energies. Stiff modes rule the phonons' mean energy, so the Huang–Rhys factor is a lower bound. This isn't the light of a transition within Nb's own d or f shells, which wasn't calculated. This hybrid's light, as it's calculated here, wasn't checked against measurement.", "Where Nb has a partly filled d or f shell, its levels are less sure, since its starting structures and spins come from semilocal functionals, and a hybrid too can misplace such a shell. That near the conduction-band bottom, and at so high a charge, (−2/−4) may not lie in the gap at all, given the error of the correction for the cell's size. The search stops at a charge of −4, though the defect may have room for more electrons. So a level may be missing where the Fermi level is high.", "In the study in r²SCAN, the last two electrons at a charge of −4 leave the spin as it was, and this Nb's bonds about as long. So they may be a pair that the perfect crystal would trap too, which wasn't calculated, and that charge may not be the defect's own."], "on DD-RSH-CAM": ["Our DFT code then relaxed the perfect cell and nine of the defect's structures in DD-RSH-CAM, on the same lattice but without dispersion forces. The perfect cell's atoms moved by up to 0.03 Å, which gained 0.10 eV, and the defect's structures were given the same moves beforehand. The valence-band top and the gap of 1.81 eV are DD-RSH-CAM's by our DFT code for the crystal's own cell, whose atoms were relaxed likewise, but on a k-mesh and with its symmetry kept. That widened the gap by 0.01 eV. DD-RSH-CAM's share of exact exchange falls from 100% at short range to 9% at long range, which is the inverse of the crystal's electronic permittivity, and is half way between at 0.4 Å.", "At each structure's end our DFT code searched for a lower electronic state, with the net spin free. The atoms were held in that search, so it can miss a state that is lower only once they have moved. For the states that count it found none more than 0.03 eV lower.", "With r²SCAN+rVV10, VASP also relaxed the states that are stable or nearly so in a larger supercell, of 120 atoms whose images lie 16.0 Å apart, and corrected them likewise. That changed their energies by +0.08 eV at +2, −0.02 eV at +1, −0.10 eV at 0, +0.09 eV at −1, +0.21 eV at −2, +0.45 eV at −3 and +0.51 eV at −4. In that cell they and the perfect crystal were last relaxed with four k-points in place of one, which by itself changed their energies by up to 0.02 eV, except that a state with a trapped or a widely spread carrier kept one, and takes that change from a state without it. DD-RSH-CAM wasn't run in that cell, and its energies at those charges are given the same changes. A still larger cell might move a level by up to as much again, either way. Any other charge takes the change of the nearest one that was repeated without a trapped carrier. Where its own electron is spread and not trapped, that state takes the change of the one without it.", "As the Fermi level rises through the gap, the defect's charge goes from +2 to +1, then 0, then −2, then −4. (+2/+1) lies 0.96 eV above the valence-band top and 0.85 eV below the conduction-band bottom. (+1/0) lies 1.23 eV above the valence-band top and 0.58 eV below the conduction-band bottom. (0/−2) lies 1.47 eV above the valence-band top and 0.34 eV below the conduction-band bottom. It takes more than one electron at once (negative U), and there the charge −1 lies 0.14 eV higher. (−2/−4) lies 1.63 eV above the valence-band top and 0.18 eV below the conduction-band bottom. It takes more than one electron at once (negative U), and there the charge −3 lies 0.22 eV higher.", "That puts (+2/+1) 0.73 eV, (+1/0) 0.49 eV, (0/−2) 0.39 eV and (−2/−4) 0.26 eV below HSE06's conduction-band bottom.", "At a charge of +2, it has 6 S at 2.32 to 2.59 Å, where Sb had 5 S at 2.44 to 2.83 Å, and one S atom has moved 1.1 Å towards the defect's site. At a charge of +1, with one unpaired electron and 78% of the atoms' spin on one Nb, it has 6 S at 2.43 to 2.62 Å, where Sb had 5 S at 2.44 to 2.83 Å, and one S atom has moved 0.9 Å towards the defect's site. At a charge of 0, with two unpaired electrons and 75% of the atoms' spin on one Nb, it has 6 S at 2.49 to 2.64 Å, where Sb had 5 S at 2.44 to 2.83 Å, and one S atom has moved 0.8 Å towards the defect's site. At a charge of −2, with two unpaired electrons and 73% of the atoms' spin on one Nb, it has 6 S at 2.39 to 2.61 Å, where Sb had 5 S at 2.44 to 2.83 Å, and one S atom has moved 1.3 Å towards the defect's site. At a charge of −4, with two unpaired electrons and 72% of the atoms' spin on one Nb, it has 6 S at 2.42 to 2.59 Å, where Sb had 5 S at 2.44 to 2.83 Å, and lies 0.3 Å off the site, and one S atom has moved 1.3 Å towards the defect's site.", "The defect's own relaxation in DD-RSH-CAM gained 0.04 eV at +2, 0.03 eV at +1, 0.04 eV at 0, 0.03 eV at −1, 0.04 eV at −2, 0.06 eV at −3 and 0.06 eV at −4.", "At a charge of +1 the defect can capture a hole from the valence-band top, which frees 0.96 eV. The atoms then move, by 3.1 amu^½ Å in mass-weighted distance, and give 0.36 eV to phonons, so the emission peaks at 0.60 eV. Of that relaxation, 0.16 eV is the correction for the cell's size, mostly for the ions' polarisation beyond it. The motion and its forces are only those within the cell. By the forces that set off that motion, the phonons' mean energy is 29 meV, and so the Huang–Rhys factor is 12. That makes the band 0.24 eV wide at half its height in the cold, and 0.34 eV at 300 K. The two states' parabolas cross 0.25 eV up, which is the classical barrier to capture without light. Any error in DD-RSH-CAM's gap passes into these energies. Stiff modes rule the phonons' mean energy, so the Huang–Rhys factor is a lower bound. This isn't the light of a transition within Nb's own d or f shells, which wasn't calculated. This hybrid's light, as it's calculated here, wasn't checked against measurement.", "Where Nb has a partly filled d or f shell, its levels are less sure, since its starting structures and spins come from semilocal functionals, and a hybrid too can misplace such a shell. That near the conduction-band bottom, and at so high a charge, (−2/−4) may not lie in the gap at all, given the error of the correction for the cell's size. The search stops at a charge of −4, though the defect may have room for more electrons. So a level may be missing where the Fermi level is high.", "In the study in r²SCAN, the last two electrons at a charge of −4 leave the spin as it was, and this Nb's bonds about as long. So they may be a pair that the perfect crystal would trap too, which wasn't calculated, and that charge may not be the defect's own."]}, "run_times": ["HSE06 single point, with a search for lower states, in our DFT code, 2 runs (60 atoms): 132 to 193 s each on 8 vCPUs (AMD EPYC, Intel Xeon).", "HSE06 relaxation, with a search for lower states, in our DFT code (60 atoms): 11 s on one H100.", "HSE06 band edges of the host in our DFT code, 2 runs (20 atoms): 21 to 49 s each on 16 vCPUs (AMD EPYC, Intel Xeon).", "HSE06 relaxation of the host's own cell in our DFT code (20 atoms): 162 s on 8 vCPUs (Intel Xeon).", "HSE06 relaxation, with a search for lower states, in our DFT code, 9 runs (60 atoms): 333 to 1,377 s each on 8 vCPUs (AMD EPYC, Intel Xeon).", "DD-RSH-CAM single point, with a search for lower states, in our DFT code, 2 runs (60 atoms): 189 to 398 s each on 8 vCPUs (AMD EPYC, Intel Xeon).", "DD-RSH-CAM relaxation, with a search for lower states, in our DFT code, 10 runs (60 atoms): 157 to 2,599 s each on 8 vCPUs (AMD EPYC, Intel Xeon).", "DD-RSH-CAM band edges of the host in our DFT code, 2 runs (20 atoms): 25 to 55 s each on 16 vCPUs (AMD EPYC, Intel Xeon).", "DD-RSH-CAM relaxation of the host's own cell in our DFT code (20 atoms): 129 s on 8 vCPUs (AMD EPYC).", "HSE06 single point of a reference in our DFT code, 2 runs (1 to 2 atoms): 18 to 20 s each on 8 vCPUs (AMD EPYC).", "r²SCAN+rVV10 single point, with a search for lower states, in our DFT code, 6 runs (60 atoms): 120 to 233 s each on 8 vCPUs (Intel Xeon).", "r²SCAN+rVV10 single point of a reference in our DFT code, 2 runs (1 to 2 atoms): 6 to 10 s each on 8 vCPUs (Intel Xeon).", "G₀W₀ of the host in our DFT code (20 atoms): 67 s on 16 vCPUs (Intel Xeon).", "G₀W₀ of a doped supercell in our DFT code (60 atoms): 76 s on 16 vCPUs (AMD EPYC)."]}